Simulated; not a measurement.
{"conductor": "Au (fcc)", "space_group": "Fm-3m (225)", "shape": "a free-standing (111) film", "atoms_in_the_bare_cut's_repeat": "Au8", "nominal_thickness_nm_at_r²SCAN's_lattice": 1.91, "series": ["The (111) films of Au (fcc)", "Conductors' bare films of about 1.8 nm in thickness"], "about": "The ballistic conductance counts the channels that are open along the current, with the atoms at rest. It's the most that this perfect periodic structure could pass, with ideal contacts, and isn't a resistivity: a real line conducts far less once it's longer than a mean free path, and roughness can scatter its surface's states most.", "method": "Plane-wave PAW DFT in VASP, in r²SCAN, PBEsol, RPBE and PBEsol+SOC, at 450 eV, with the datasets Au, about 15 Å of vacuum and no dipole correction. The structure is r²SCAN's, and in PBEsol and RPBE it's scaled evenly to that method's own bulk volume, without being relaxed again. PBEsol+SOC adds spin–orbit coupling to PBEsol's converged potential, without further self-consistency. The self-consistent run, which gives the work function, has a Gaussian smearing of 0.06 eV, and k-points that span 96 Å or more. In its fixed potential we took the bands and their slopes at 942 k-points in r²SCAN, on a mesh that is 3 times as fine near the Fermi level. Our own script then continued each level linearly across its cell of that mesh, found the chemical potential at 300 K, and averaged the number of open channels over the electrons' energies. The bulk's values are calculated likewise, along the same direction. The nominal thickness is that of a layer that holds the conductor's atoms at the bulk's mean volume for an atom. The excess energy is at 0 K, over as much of the bulk crystal as its atoms make. 1 fΩ m² is 10⁻¹⁵ Ω m², and one quantum is 77.5 µS.", "structure_found_by": "It's a flat cut through the crystal. It keeps r²SCAN's bulk lattice along its plane, in the shortest repeat. PBEsol relaxed all its atoms, both as cut and from a shaken start with no symmetry. The shaken one ended no lower, to within 5 meV, so r²SCAN then relaxed the other. Longer repeats and other packings weren't searched, so it needn't be the lowest form, and a real film might reconstruct or break up. r²SCAN's relaxation has 0.1 eV of smearing, and k-points that span 40 Å or more. With those it also tried a start with parallel moments and one with mixed signs. No moment of 0.1 μB stayed that lowers the cell by 3 meV, so the final runs start with no spin.", "tests": "Our sums gave free electrons' exact conductance within 1% in one, two and three dimensions, but they can miscount at a node or a small gap, usually upwards, unless the mesh there is very fine. Several metals' bulk conductances are within about 1% of those that a second code, our DFT code, gave by another method, and CoSi's and CuAl2's within 3%. A finer mesh moved most tested bulks' by at most about 1%. In seven films, of Cu, Ru, Mo, NiAl, MoP, CoSi and NbAs, a cutoff of 600 eV, 5 Å more vacuum, denser k-points or a finer mesh for the bands moved r²SCAN's conductance by at most 1.1%, its excess energy by 0.4% and its work function by 0.03 eV (0.7%). ", "lab_check": "The conductance hasn't been checked against measurements. The work functions missed our check, on 24 clean faces of ten elements, in films of 1.5 nm or more, against Derry, Kern and Worth's recommended values (as arXiv:1902.07811 quotes them). On average r²SCAN's were 0.28 eV (5.9%) off, PBEsol's 0.20 eV (4.2%) and RPBE's 0.41 eV (8.7%), mostly too low, where our mark was 5%. Their changes between faces were 38 to 43% off, against a mark of 35%, though about 89% had the right sign.", "results": {"r²SCAN": {"ballistic_conductance_along": {"[10-1]": {"in_quanta_of_2e2_over_h_per_nm_of_width": 22.3, "per_area_of_the_cross_section_per_fOhm_m2": 0.907, "the_bulk's_per_fOhm_m2": 0.902, "over_the_bulk's": 1.0, "quanta_with_the_chemical_potential_shifted_by_eV": {"-0.2": 21.7, "-0.1": 22.0, "+0.1": 22.7, "+0.2": 22.9}, "conductivity_over_the_bulk's_if_all_states_had_one_lifetime": 0.973}, "[1-21]": {"in_quanta_of_2e2_over_h_per_nm_of_width": 20.7, "per_area_of_the_cross_section_per_fOhm_m2": 0.841, "the_bulk's_per_fOhm_m2": 0.865, "over_the_bulk's": 0.972, "quanta_with_the_chemical_potential_shifted_by_eV": {"-0.2": 20.0, "-0.1": 20.4, "+0.1": 21.1, "+0.2": 21.3}, "conductivity_over_the_bulk's_if_all_states_had_one_lifetime": 0.973}}, "density_of_states_at_the_chemical_potential_per_eV_and_atom_of_the_conductor": 0.277, "the_bulk's_density_of_states": 0.27, "work_function_eV": 5.17, "excess_energy_eV_per_atom": 0.1, "excess_energy_per_nominal_surface_J_m2": 0.87}, "PBEsol": {"lengths_scaled_by": 0.9891, "ballistic_conductance_along": {"[10-1]": {"in_quanta_of_2e2_over_h_per_nm_of_width": 22.8, "per_area_of_the_cross_section_per_fOhm_m2": 0.939, "the_bulk's_per_fOhm_m2": 0.918, "over_the_bulk's": 1.02, "quanta_with_the_chemical_potential_shifted_by_eV": {"-0.2": 21.9, "-0.1": 22.4, "+0.1": 23.2, "+0.2": 23.2}, "conductivity_over_the_bulk's_if_all_states_had_one_lifetime": 0.97}, "[1-21]": {"in_quanta_of_2e2_over_h_per_nm_of_width": 21.2, "per_area_of_the_cross_section_per_fOhm_m2": 0.869, "the_bulk's_per_fOhm_m2": 0.883, "over_the_bulk's": 0.984, "quanta_with_the_chemical_potential_shifted_by_eV": {"-0.2": 20.3, "-0.1": 20.8, "+0.1": 21.4, "+0.2": 21.4}, "conductivity_over_the_bulk's_if_all_states_had_one_lifetime": 0.97}}, "density_of_states_at_the_chemical_potential_per_eV_and_atom_of_the_conductor": 0.3, "the_bulk's_density_of_states": 0.284, "work_function_eV": 5.29, "excess_energy_eV_per_atom": 0.111, "excess_energy_per_nominal_surface_J_m2": 0.98}, "RPBE": {"lengths_scaled_by": 1.0173, "ballistic_conductance_along": {"[10-1]": {"in_quanta_of_2e2_over_h_per_nm_of_width": 21.9, "per_area_of_the_cross_section_per_fOhm_m2": 0.874, "the_bulk's_per_fOhm_m2": 0.873, "over_the_bulk's": 1.0, "quanta_with_the_chemical_potential_shifted_by_eV": {"-0.2": 21.2, "-0.1": 21.6, "+0.1": 22.2, "+0.2": 22.5}, "conductivity_over_the_bulk's_if_all_states_had_one_lifetime": 0.974}, "[1-21]": {"in_quanta_of_2e2_over_h_per_nm_of_width": 20.3, "per_area_of_the_cross_section_per_fOhm_m2": 0.812, "the_bulk's_per_fOhm_m2": 0.836, "over_the_bulk's": 0.971, "quanta_with_the_chemical_potential_shifted_by_eV": {"-0.2": 19.6, "-0.1": 20.0, "+0.1": 20.6, "+0.2": 20.9}, "conductivity_over_the_bulk's_if_all_states_had_one_lifetime": 0.974}}, "density_of_states_at_the_chemical_potential_per_eV_and_atom_of_the_conductor": 0.302, "the_bulk's_density_of_states": 0.295, "work_function_eV": 4.97, "excess_energy_eV_per_atom": 0.061, "excess_energy_per_nominal_surface_J_m2": 0.51}, "PBEsol+SOC": {"lengths_scaled_by": 0.9891, "ballistic_conductance_along": {"[10-1]": {"in_quanta_of_2e2_over_h_per_nm_of_width": 22.9, "per_area_of_the_cross_section_per_fOhm_m2": 0.943, "the_bulk's_per_fOhm_m2": 0.917, "over_the_bulk's": 1.03, "quanta_with_the_chemical_potential_shifted_by_eV": {"-0.2": 22.1, "-0.1": 22.5, "+0.1": 23.1, "+0.2": 23.1}, "conductivity_over_the_bulk's_if_all_states_had_one_lifetime": 0.967}, "[1-21]": {"in_quanta_of_2e2_over_h_per_nm_of_width": 21.2, "per_area_of_the_cross_section_per_fOhm_m2": 0.872, "the_bulk's_per_fOhm_m2": 0.884, "over_the_bulk's": 0.986, "quanta_with_the_chemical_potential_shifted_by_eV": {"-0.2": 20.5, "-0.1": 20.9, "+0.1": 21.3, "+0.2": 21.4}, "conductivity_over_the_bulk's_if_all_states_had_one_lifetime": 0.967}}, "density_of_states_at_the_chemical_potential_per_eV_and_atom_of_the_conductor": 0.322, "the_bulk's_density_of_states": 0.3}}, "agreement_on_the_conductance_per_area": {"[10-1]": {"range_across_methods_as_percent_of_their_mean": 7, "it_is": "within 3% of the bulk's in at least one method"}, "[1-21]": {"range_across_methods_as_percent_of_their_mean": 7, "it_is": "within 3% of the bulk's in at least one method"}}, "inside_the_film": {"about": "In r²SCAN. The shares of the conductance along [10-1] weigh each state by its projections on the atoms' spheres, which favour d orbitals.", "layers": 8, "spacings_of_the_top_layers_in_the_bulk_and_here_A": [[2.383, 2.412], [2.383, 2.367], [2.383, 2.367]], "percent_of_the_conductance_by_layer_from_the_top": [["Au", 13.3], ["Au", 12.1], ["Au", 12.3], ["Au", 12.3], ["Au", 12.3], ["Au", 12.3], ["Au", 12.1], ["Au", 13.3]]}, "structure_in_r²SCAN": {"repeat_A": [[2.9184, 0.0, 0.0], [1.4592, 2.5274, 0.0]], "currents'_directions": {"[10-1]": [1.0, 0.0, 0.0], "[1-21]": [0.0, -1.0, 0.0]}, "atoms_A": [["Au", 1.459, 0.842, 7.515], ["Au", 0.0, 0.0, 9.927], ["Au", 2.918, 1.685, 12.295], ["Au", 1.459, 0.842, 14.662], ["Au", 0.0, 0.0, 17.038], ["Au", 2.918, 1.685, 19.405], ["Au", 1.459, 0.842, 21.773], ["Au", 0.0, 0.0, 24.185]]}, "run_times": ["r²SCAN relaxation of a bulk crystal, in VASP, 2 runs (1 atoms): 11 to 29 s each on 16 vCPUs (AMD EPYC, Intel Xeon).", "r²SCAN bands of a bulk crystal, in VASP (1 atoms): 140 s on 16 vCPUs (AMD EPYC).", "PBEsol relaxation of a bulk crystal, in VASP, 2 runs (1 atoms): 5 to 12 s each on 16 vCPUs (AMD EPYC).", "PBEsol bands of a bulk crystal, in VASP (1 atoms): 50 s on 16 vCPUs (AMD EPYC).", "RPBE relaxation of a bulk crystal, in VASP, 2 runs (1 atoms): 8 to 11 s each on 16 vCPUs (AMD EPYC).", "RPBE bands of a bulk crystal, in VASP (1 atoms): 76 s on 16 vCPUs (Intel Xeon).", "PBEsol bands with spin–orbit coupling of a bulk crystal, in VASP (1 atoms): 169 s on 16 vCPUs (Intel Xeon).", "PBEsol relaxation of a film, in VASP, 2 runs (8 atoms): 181 to 874 s each on 16 vCPUs (AMD EPYC).", "r²SCAN relaxation of a film, in VASP (8 atoms): 477 s on 16 vCPUs (AMD EPYC).", "r²SCAN single point of a film, in VASP, 2 runs (8 atoms): 172 to 270 s each on 16 vCPUs (AMD EPYC).", "r²SCAN bands of a film, in VASP (8 atoms): 3,439 s on 16 vCPUs (Intel Xeon).", "r²SCAN single point of a bulk crystal, in VASP (1 atoms): 215 s on 16 vCPUs (AMD EPYC).", "PBEsol bands of a film, in VASP (8 atoms): 1,193 s on 16 vCPUs (AMD EPYC).", "PBEsol single point of a bulk crystal, in VASP (1 atoms): 62 s on 16 vCPUs (AMD EPYC).", "RPBE bands of a film, in VASP (8 atoms): 1,500 s on 16 vCPUs (AMD EPYC).", "RPBE single point of a bulk crystal, in VASP (1 atoms): 89 s on 16 vCPUs (AMD EPYC).", "PBEsol bands with spin–orbit coupling of a film, in VASP (8 atoms): 5,886 s on 16 vCPUs (AMD EPYC)."]}